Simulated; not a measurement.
{"formula": "Cs3NdCr3O12", "space_group": "C2/c", "property": "band gap", "method": {"name": "HSE06, without phonons or spin–orbit coupling", "program": "our DFT code", "known_error": "We have no test on chromates, and in our tests on 35 oxides of other early transition metals with wide gaps, HSE06 lay 1.0 eV above the measured edge of absorption on average."}, "notes": ["The chromate ion also absorbs light below this gap, by an excitation within the ion, so the gap is no edge of absorption.", "Real 4f levels can lie within the gap, and absorb light below it.", "Coordinates of k are in the reciprocal axes of the conventional cell.", "The remaining notes are on the crystal's structure and ground state.", "Nd is calculated as trivalent, with its 4f electrons held in the core, so their moment and levels are left out. Its PAW file is pslibrary's, regenerated with an added f projector that was set by agreement with VASP."], "structure": {"cell": {"a": 28.011, "b": 10.401, "c": 10.458, "beta": 107.3}, "sites": [["Cs", "4c", 0.25, 0.25, 0], ["Cs", "4e", 0, 0.587, 0.25], ["Cs", "8f", 0.0546, 0.0786, 0.1478], ["Cs", "8f", 0.1539, 0.4521, 0.2319], ["Nd", "8f", 0.1714, 0.1319, 0.5741], ["Cr", "8f", 0.078, 0.303, 0.4395], ["Cr", "8f", 0.1179, 0.18, 0.8871], ["Cr", "8f", 0.229, 0.103, 0.3539], ["O", "8f", 0.0418, 0.3735, 0.5114], ["O", "8f", 0.0589, 0.1518, 0.8589], ["O", "8f", 0.0623, 0.3391, 0.2813], ["O", "8f", 0.0789, 0.1434, 0.457], ["O", "8f", 0.1302, 0.3298, 0.9257], ["O", "8f", 0.1347, 0.1443, 0.7517], ["O", "8f", 0.1376, 0.3438, 0.5118], ["O", "8f", 0.1506, 0.0882, 0.0145], ["O", "8f", 0.1719, 0.1548, 0.3342], ["O", "8f", 0.2296, 0.0279, 0.7677], ["O", "8f", 0.2366, 0.287, 0.6892], ["O", "8f", 0.2497, 0.0692, 0.5138]], "relaxed_in": "r²SCAN", "starting_structure": "a measured one from the Crystallography Open Database"}, "values": {"band_gap_eV": 4.03, "gap_type": "direct", "valence_top_at": "zone-boundary point k = (0.5, 0.5, 0)", "conduction_bottom_at": "zone-boundary point k = (0.5, 0.5, 0)", "least_direct_gap_eV": 4.03}, "ground_state": {"method": "r²SCAN", "program": "our DFT code", "energy_above_hull_meV_per_atom": 0, "band_gap_eV": 2.84, "magnetic_order_without_4f_moments": "none"}, "run_times": {"this_property": ["Our DFT code, HSE06 single point with band energies (76 atoms, 6 k-points, bands at 2 k-points): 81 min on 32 vCPUs (Intel Xeon)."]}}